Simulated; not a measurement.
{"fragment": "Si2H6", "formula": "Si2H6", "covered_by": "PF3*, 5 in the cell, or 3.7 a nm²", "face": "Mo₃Si(110)", "about": "Part of a network of reactions for the thermal atomic layer deposition of Mo3Si on itself. The slab was cut from the crystal at rev-vdW-DF2's lattice (a = 4.891 Å), and is 6.7 Å thick, with its lowest 44% of atoms held and Si outermost. In rev-vdW-DF2 it had the lowest surface energy of 15 endings of 5 low-index faces that aren't polar, each in its smallest cell, at chemical potentials midway between those of the film's equilibria with its two neighbouring solids. In rev-vdW-DF2's tests of this slab with Cl, CO and an adatom, a finer k-mesh than the energies' moved an energy of adsorption by up to 0.008 eV (0.5%), a wider cell (where the site was the same) by 0.005 eV (0.3%), and more held layers by 0.05 eV (3.1%), where the percentages are of those energies' mean size.", "method": "Plane-wave PAW DFT in our DFT code. rev-vdW-DF2 made the structures and vibrations, from starts that learned potentials proposed, and r²SCAN+rVV10, optB88-vdW and RPBE are single points on those structures. optB88-vdW is close kin to rev-vdW-DF2, so their agreement shows little. RPBE has no dispersion, so it binds large fragments too weakly, to the slab and to each other. A star marks what is adsorbed. Energies are electronic, with no zero-point energy unless they say so. PET-MAD ran with D3 dispersion. The slab is Mo48Si24, with its lowest 32 atoms held, in a cell of 1.35 nm² by 27.5 Å, with a dipole correction. Its k-mesh is 2×2 shifted for structures and 3×3 shifted for energies, which are extrapolated from a Gaussian smearing of 0.2 eV. Each energy had a search for lower electronic states. rev-vdW-DF2's also tested for a magnet, and the other methods have spin only where it found one. In a bond or a structure the slab's atoms are marked (s) and the layer's (l), and z is from the slab's highest atom under the layer alone. Atoms count as bonded within 1.22 times the sum of their covalent radii plus 0.1 Å, and hollows of different stacking aren't told apart. Wavenumbers are with the slab held still, so by the reduced mass the stretch of a bond to one of its atoms is too low, by up to about half where that atom is much the lighter. The layer is held still too, so the stretch of a heavy atom's bond to one of its light atoms can be several times too low. The layer's copies are spectators, and whatever the equation names is added to them. Every structure has that same count, which stay whole on the slab but are arranged anew, and its energy is taken against the layer alone, as its own search arranged it, which needn't be the lowest way. What is added can squeeze the spectators into the rest of a small cell, which can cost more than on a wide face at this coverage. Only a metal atom that is added, bare or in a complex, may bond to spectators, and not if one of its ligands is their like. Any other bond to one counts as another species, and so as another step. Whether such a layer would form, or last at a process's temperature, isn't tested here.", "the_layer_alone_in_rev-vdW-DF2": {"copies_by_their_bonds": {"P to 1 Mo": 5}}, "known_errors": ["Against 9 binding energies of H, O and small molecules on Ru, Rh and Ir, derived from measurements, the mean absolute error was 0.33 eV (29% of the mean size) in rev-vdW-DF2, 0.49 (43%) in r²SCAN+rVV10, 0.33 (29%) in optB88-vdW and 0.29 (25%) in RPBE. In rev-vdW-DF2, all of them were too strong. RPBE's error is mostly that of NH₃ and two alkanes, which it binds too weakly or not at all. In rev-vdW-DF2, 7 differences between them of over 0.2 eV (0.61 on average) were 25% off, and 100% had the right sign. So rev-vdW-DF2 missed our pass mark (0.2 eV and 25%, with differences under 50% off and 85% right in sign). Trends between faces are barely tested. No measured case had a halogen, a precursor or a large ligand, or was on Mo or a compound.", "That check is of clean faces. Among spectators only two values were checked, water's binding among O on Ru and CO's barrier to burning among O on Rh (with 0.44 of a layer, against the measured 0.5), and the mean absolute error was 0.18 eV (20% of the mean size) in rev-vdW-DF2, 0.33 (37%) in r²SCAN+rVV10, 0.18 (21%) in optB88-vdW and 0.27 (30%) in RPBE. These are too few for a pass.", "A lower arrangement may exist. A fragment that is no step's reactant has seldom had such a start.", "Of 161 random states and tops on covered faces, a search twice as long from another seed found one lower by over 0.1 eV for 29 (18%), by 1.12 eV at most, and only a higher one for 25. It found one for 1 of the 2 that had none.", "In 14 random cases with no spin in the narrower cells, VASP's r²SCAN+rVV10 gave the saddles' heights over their two ends within 0.008 eV of this program's on average (1.0% of their mean size), and 0.04 eV at worst."], "search": "The learned potential PET-MAD relaxed 56 starts, and then 32 changes to the lowest. The starts brought the free molecule down onto the layer or into a hole in it, or took its poses from the clean face, so a lower form may lie behind a barrier. Some were set aside, as a spectator rose out of contact with the slab (5 starts). Another learned potential relaxed the lowest again. DFT relaxed 3 of the proposed structures.", "reaction": "Si2H6(g) → Si2H6*", "its_energy_eV": {"covered": {"rev-vdW-DF2": -0.93, "r²SCAN+rVV10": -1.04, "optB88-vdW": -0.87, "RPBE": 0.28, "range": "1.32 eV, 169% of their mean size (0.17 eV without RPBE)", "signs": "differ, but only by RPBE's"}, "clean": {"rev-vdW-DF2": -1.72, "r²SCAN+rVV10": -1.86, "optB88-vdW": -1.53, "RPBE": -0.82}}, "rise_from_the_clean_face_eV": {"rev-vdW-DF2": 0.79, "r²SCAN+rVV10": 0.82, "optB88-vdW": 0.66, "RPBE": 1.1, "range": "0.44 eV, 52% of their mean size (0.16 eV without RPBE)", "signs": "agree"}, "entrance": "PET-MAD pressed the molecule through the layer onto the slab and lifted it off in several ways, and DFT relaxed only the highest point of the lowest one or two, with the height of its centre held and springs that keep its bonds from stretching far, which can raise it. A point whose layer then moved by over 0.8 Å is passed over, so the easiest way in may be lower. It lay 4.6 Å from the slab, and at -0.19 eV against the free molecule in rev-vdW-DF2. So no clear barrier over the gas was seen, but the potential may hide one further in.", "in_rev-vdW-DF2": {"bonded": "Si to 2 Mo and 2 Si; H to 1 Mo (×2)", "bonded_on_the_clean_face": "Si to 2 Mo and 2 Si; H to 1 Mo; Si to 1 Mo and 1 Si; H to 1 Si", "bonds_to_the_slab_Å": {"Si1–Mo(s)": [2.63, 2.71], "Si1–Si(s)": [2.73, 2.76], "H2–Mo(s)": [1.81], "H3–Mo(s)": [1.84]}, "own_bonds_Å": {"Si1–H2": 1.72, "Si1–H3": 1.7, "Si1–H4": 1.51, "Si1–Si5": 2.37, "Si5–H6": 1.5, "Si5–H7": 1.49, "Si5–H8": 1.49}, "bader_charge_e": -0.22, "bader_charges_e": {"Si1": 1.25, "H2": -0.48, "H3": -0.51, "H4": -0.62, "Si5": 2.04, "H6": -0.64, "H7": -0.63, "H8": -0.63}, "work_function_eV": {"the_layer_alone": 5.36, "with_it": 5.14}, "wavenumbers_cm-1": "62 98 140 181 207 235 423 474 484 546 624 694 771 831 911 919 1046 1167 1456 1526 2058 2143 2163 2176", "to_the_nearest_spectators_Å": ["H4–F(l) 2.87", "Si5–F(l) 3.17", "H2–F(l) 3.28"], "structure_Å": "Si1 0.00 0.00 1.73; H2 0.52 -1.60 1.35; H3 -0.53 1.59 1.42; H4 -1.26 -0.36 2.48; Si5 1.57 0.08 3.51; H6 0.99 -0.86 4.52; H7 2.92 -0.40 3.10; H8 1.64 1.45 4.09; Mo(s) 0.35 -1.42 -0.45; Mo(s) -0.44 1.59 -0.42; Si(s) -2.05 -0.56 -0.03; Si(s) 1.96 0.72 -0.03; F(l) -2.74 -2.81 2.32; F(l) 3.72 1.98 2.16; F(l) 0.67 -4.78 2.13"}, "run_times": ["a search for a fragment's layers with the learned potential PET-MAD (120 atoms): 2,661 s on 16 vCPUs (AMD EPYC).", "anneals by molecular dynamics, and relaxations with a learned potential, and not DFT (92 atoms): 115 s on one shared H100.", "relaxations with a learned potential, and not DFT, 2 runs (92 to 100 atoms): 2 s each on one shared H100.", "rev-vdW-DF2 relaxation of a slab in our DFT code, 8 runs (92 to 100 atoms): 112 to 598 s each on 16 vCPUs (AMD EPYC, Intel Xeon).", "rev-vdW-DF2 single point on a slab in our DFT code, with a search for lower electronic states, 5 runs (92 to 100 atoms): 29 to 1,233 s each on 16 vCPUs (AMD EPYC, Intel Xeon).", "a search for a fragment's poses with the learned potential PET-MAD (80 atoms): 496 s on 16 vCPUs (AMD EPYC).", "a search for a fragment's poses among spectators with the learned potential PET-MAD (100 atoms): 1,246 s on 16 vCPUs (Intel Xeon).", "r²SCAN+rVV10 single point on a slab in our DFT code, with a search for lower electronic states, 3 runs (92 to 100 atoms): 193 to 309 s each on 16 vCPUs (AMD EPYC, Intel Xeon).", "optB88-vdW single point on a slab in our DFT code, with a search for lower electronic states, 3 runs (92 to 100 atoms): 55 to 80 s each on 16 vCPUs (AMD EPYC).", "RPBE single point on a slab in our DFT code, with a search for lower electronic states, 3 runs (92 to 100 atoms): 53 to 299 s each on 16 vCPUs (AMD EPYC, Intel Xeon).", "rev-vdW-DF2 force constants of an adsorbate by finite differences in our DFT code, 2 runs (100 atoms): 357 to 1,361 s each on 16 vCPUs (AMD EPYC, Intel Xeon).", "rev-vdW-DF2 relaxation with a molecule's height held in our DFT code, with the learned potential PET-MAD choosing the steps, 2 runs (100 atoms): 93 to 234 s each on 16 vCPUs (AMD EPYC, Intel Xeon)."]}